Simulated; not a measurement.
{"formula": "BaAgVS4", "space_group": "P2_1/m", "property": "refractive index and optical absorption", "method": {"name": "r²SCAN+rVV10 by independent particles, moved to HSE06's gap, without excitons, local fields, phonons or spin–orbit coupling", "program": "dft", "known_error": "In our tests on 54 crystals with direct gaps over 1.2 eV, it missed the refractive index measured below the gap by 3% on average, while Abbe numbers were about a quarter too high, and absorption near the edge was often only half the measured."}, "notes": ["The onsets share the error of HSE06's gap. In our tests on nine compounds of Cu with an early transition metal, HSE06 was usually too wide, by 0.3 eV on average, and in two such oxides of Ag it was within 0.25.", "Coordinates of k are in the reciprocal axes of the conventional cell.", "The remaining notes are on the crystal's structure and ground state.", "r²SCAN+rVV10 puts Cu's and Ag's filled d levels too high, so such a compound's gap is typically 0.6 to 1.1 eV too narrow, and can close."], "structure": {"cell": {"a": 5.778, "b": 6.878, "c": 8.759, "beta": 108.04}, "sites": [["Ag", "2e", 0.2259, 0.25, 0.3926], ["Ba", "2e", 0.2239, 0.25, 0.9088], ["V", "2e", 0.6829, 0.25, 0.3019], ["S", "2e", 0.8362, 0.25, 0.1017], ["S", "2e", 0.9286, 0.25, 0.5396], ["S", "4f", 0.4545, -0.0018, 0.2687]], "relaxed_in": "r²SCAN+rVV10", "starting_structure": "a calculated one from the Alexandria database"}, "values": {"refractive_index_at_long_wavelengths": 2.69, "electronic_permittivity": 7.22, "refractive_index_at_589_nm": 3.31, "refractive_index_at_589_nm_by_polarisation": {"at 25° from a": 3.23, "along b": 3.23, "at 43° from c": 3.45}, "birefringence_at_long_wavelengths": 0.101, "birefringence_at_589_nm": 0.221, "abbe_number": null, "onset_of_direct_absorption_at_1_per_μm_eV": 2.2, "onset_above_band_gap_eV": 0.37, "onset_of_direct_absorption_at_10_per_μm_eV": 2.31, "direct_absorption_at_589_nm_per_μm": 0, "efficiency_of_an_ideal_solar_cell_0.5_μm_thick_by_direct_absorption_percent": 14.9}, "ground_state": {"method": "r²SCAN+rVV10", "program": "dft", "energy_above_hull_meV_per_atom": 45, "magnetic_order": "none"}, "notes_on_the_results": {"notes": ["Every transition is moved up by 0.72 eV, which makes the least direct gap 2.19 eV, as in HSE06. The band gap in HSE06 is 1.83 eV, and without phonons nothing is absorbed between the two.", "The transition across r²SCAN+rVV10's least direct gap, at a point near k = (0.47, 0.06, 0.04), is weak: its Kane energy 2|p|²/m is 0.09 eV, as a mean over polarisations. The first transition at that point whose mean Kane energy is 1 eV or more lies 3.00 eV higher.", "The polarisations' onsets lie close together: their spread, from where one reaches 1 per μm to where all do, is 0.05 eV.", "Up to 9 eV, the mean ε₂, smoothed by 0.1 eV, has peaks of 7.0 at 2.5 eV, 6.7 at 3.6 eV and 7.0 at 5.7 eV.", "The mean index rises by 0.1733 from 656 to 486 nm, for an Abbe number of 13.4, which doesn't count, since the crystal absorbs at or near those wavelengths.", "Sunlight (AM1.5G) offers 18.7 mA/cm² above the band gap of 1.83 eV, of which a film 500 nm thick on a mirror, with no reflection at its front, absorbs 10.6 by direct transitions. With only the radiative loss of a perfect absorber with that gap, a film's efficiency would be 14.9%. With so indirect a gap a real film also absorbs with a phonon's help, as silicon does, and could be far more efficient."]}, "run_times": {"this_property": ["HSE06 single point with band energies (14 atoms, 54 k-points, bands at 9 k-points): 31 s on 16 vCPUs (AMD EPYC).", "r²SCAN+rVV10 single point with independent-particle optics (14 atoms, 48 k-points, 24-point k-mesh for the optics, 148 bands, k·p interpolation between the k-points): 84 s on 4 vCPUs (AMD EPYC).", "r²SCAN+rVV10 single point with independent-particle optics (14 atoms, 48 k-points, 1 k-point for the optics, 41 empty bands): 41 s on 4 vCPUs (AMD EPYC).", "Together these used 17 vCPU-minutes."]}}